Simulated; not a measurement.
{"formula": "Li2EuGeSe2S2", "space_group": "C2", "property": "Mössbauer parameters", "of": {"nucleus": "151Eu"}, "method": {"name": "r²SCAN", "program": "dft", "known_error": "In our tests its isomer shifts missed 26 measured ones by 1.3 mm/s on average, of a range of 14."}, "notes": ["The parameters are for atoms at rest. Velocities are for the γ ray of 21.54 keV. The coupling is eQVzz, for the ground level's tabulated quadrupole moment Q of +903 mb (Stone, IAEA, INDC(NDS)-0833, 2021).", "The isomer shift is against EuF₃, from the density at the nucleus by a straight line that is fitted to the measured shifts of 26 sites. It spreads the shifts of Eu(II) about half as widely again as they are measured. For Eu(III) it has held only in oxides and a fluoride. Beside Cl and Br, r²SCAN left that ion partly divalent, and its shift 4 mm/s too low. We haven't compared this nucleus's calculated couplings with measured ones.", "Spin–orbit coupling is left out, which can move the gradients at and beside Eu. In our tests it moved some heavy elements' by next to nothing, and Bi's in Bi₂Se₃ by over half.", "The gradients are those of the magnetic state, whose order, uneven filling of the orbitals or slight distortion can give a site a gradient or an asymmetry that the structure's symmetry forbids.", "The remaining notes are on the crystal's structure and ground state.", "r²SCAN can make the volume of a compound of divalent Eu 5% too small.", "r²SCAN puts europium's filled 4f states too high, so the real gap may be much wider than r²SCAN's.", "r²SCAN can choose the wrong magnetic order, or give one to a crystal that really has none."], "structure": {"cell": {"a": 10.272, "b": 6.707, "c": 6.708, "beta": 129.86}, "sites": [["Li", "4c", 0.2496, 0, 0.2658], ["Eu", "2a", 0, 0.4934, 0], ["Ge", "2b", 0, 0.0146, 0.5], ["Se", "4c", 0.1652, 0.8045, 0.8659], ["S", "4c", 0.164, 0.2023, 0.4675]], "relaxed_in": "r²SCAN", "starting_structure": "a calculated one from the Open Quantum Materials Database"}, "values": {"sites": {"Eu": {"isomer_shift_mm_per_s": -13.4, "quadrupole_coupling_mm_per_s": -3.69, "Vzz_1e21_V_per_m2": -2.93, "asymmetry": 0.57, "Vzz_axis": "along a"}}}, "ground_state": {"method": "r²SCAN", "program": "dft", "energy_above_hull_meV_per_atom": 5, "magnetic_order": "antiferromagnetic"}, "notes_on_the_results": {"notes": ["No hyperfine field is given, since in our tests at Eu and Gd its contact part was 3 to 8 times the whole measured field."]}, "run_times": {"this_property": ["r²SCAN single point with electric field gradients (16 atoms, 108 k-points, spin-polarised): 64 s on 16 vCPUs (Intel Xeon)."]}}